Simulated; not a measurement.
{"formula": "CaZn(CO3)2", "space_group": "R-3", "property": "Seebeck coefficient against doping and temperature", "of": {"carriers": "electrons"}, "method": {"name": "Boltzmann equation at a constant relaxation time, on r²SCAN's bands with spin–orbit coupling", "program": "The DFT code and BoltzTraP2 26.3.1"}, "notes": ["BoltzTraP2 interpolated the bands from 337 k-points that symmetry leaves distinct, and misses further points near the edges by about 1 meV.", "Each mass is that of one parabolic band with as many electrons and the same conductivity or Seebeck coefficient.", "The values without an axis are for grains of all orientations side by side.", "While one sign of carrier conducts, the coefficient depends on how the relaxation time changes with energy, and not on its length. The second set of values has scattering in proportion to the density of states, which in doped crystals missed measurements by more, nearly always falling short, and sometimes had the wrong sign.", "The highest power factor is sought among the dopings of 10¹⁷ to 10²¹ per cm³ that give the coefficient the carriers' own sign, and leave the Fermi level within 0.5 eV of the gap.", "Doping only moves the Fermi level in the static crystal's bands, which is crude at 10²¹ per cm³. Phonon drag and polarons are left out, and whether the crystal can be so doped or so heated isn't calculated.", "The remaining notes are on the crystal's structure and ground state.", "The gap in r²SCAN is typically 20 to 30% too narrow, by our tests."], "caution": "Some of these results are doubtful; see the notes after them.", "values": {"net_doping_per_cm3": [1e+18, 1e+19, 1e+20, 1e+21], "seebeck_coefficient_microvolt_per_K": {"300 K": [-508, -312, -134, -34], "600 K": [-599, -401, -211, -67], "900 K": [-651, -454, -259, -95]}, "seebeck_coefficient_with_scattering_by_density_of_states_microvolt_per_K": {"300 K": [-458, -265, -99, -14], "600 K": [-549, -352, -165, -34], "900 K": [-600, -402, -210, -54]}, "seebeck_coefficient_by_axis_microvolt_per_K": {"a": {"300 K": [-508, -312, -134, -35], "600 K": [-599, -401, -211, -69], "900 K": [-653, -455, -261, -98]}, "c": {"300 K": [-509, -313, -135, -29], "600 K": [-598, -400, -209, -53], "900 K": [-644, -446, -251, -76]}}, "conductivity_over_relaxation_time_1e18_per_ohm_m_s": {"300 K": [0.027, 0.27, 2.7, 23], "600 K": [0.026, 0.26, 2.6, 23], "900 K": [0.025, 0.25, 2.5, 22]}, "conductivity_over_relaxation_time_by_axis_1e18_per_ohm_m_s": {"a": {"300 K": [0.034, 0.34, 3.4, 30], "600 K": [0.033, 0.33, 3.3, 29], "900 K": [0.032, 0.32, 3.1, 28]}, "c": {"300 K": [0.013, 0.13, 1.2, 11], "600 K": [0.012, 0.12, 1.2, 9.9], "900 K": [0.011, 0.11, 1.1, 9.1]}}, "fermi_level_above_the_conduction_band_bottom_eV": {"300 K": [-0.09, -0.03, 0.06, 0.3], "600 K": [-0.23, -0.11, 0.03, 0.29], "900 K": [-0.4, -0.22, -0.02, 0.27]}, "conductivity_mass_in_electron_masses": {"300 K": [1.0, 1.0, 1.1, 1.2], "600 K": [1.1, 1.1, 1.1, 1.2], "900 K": [1.1, 1.1, 1.1, 1.3]}, "seebeck_mass_in_electron_masses": {"300 K": [1.1, 1.1, 1.1, 1.1], "600 K": [1.1, 1.1, 1.1, 1.1], "900 K": [1.1, 1.1, 1.1, 1.1]}, "highest_power_factor_over_relaxation_time_1e10_W_per_m_K2_s": {"300 K": 4.8, "600 K": 13, "900 K": 22}, "doping_at_that_power_factor_per_cm3": {"300 K": 1e+20, "600 K": 3e+20, "900 K": 4e+20}, "seebeck_coefficient_at_that_power_factor_microvolt_per_K": {"300 K": -130, "600 K": -136, "900 K": -145}, "gap_of_these_bands_eV": 4.8}, "structure": {"cell": {"a": 4.812, "c": 16.017}, "sites": [["Ca", "3a", 0, 0, 0], ["Zn", "3b", 0, 0, 0.5], ["C", "6c", 0, 0, 0.2423], ["O", "18f", 0.0275, 0.2799, 0.2436]], "relaxed_in": "r²SCAN", "starting_structure": "a calculated one from the Materials Project"}, "ground_state": {"method": "r²SCAN", "program": "dft", "energy_above_hull_meV_per_atom": 1, "magnetic_order": "none"}, "notes_on_the_results": {"notes": ["The bands have a gap of 4.80 eV, against a gap of 4.80 eV without spin–orbit coupling.", "Within 0.3 eV of their bottom, the conduction bands have minima at the zone-boundary point k = (0, 0, 1.5) (one valley). Here k is in the reciprocal axes of the conventional cell. Valleys with a barrier of under 15 meV between them count as one."], "on_the_method": {"known_error": "In our only tests with gaps over 1 eV in r²SCAN, on three oxides and TiCoSb, whose gaps reach 2.2 eV, it fell short of all 14 measured coefficients, typically by a third."}}, "run_times": {"this_property": ["r²SCAN+SOC single point with band energies, 2 runs (10 atoms, 98 k-points): 9 s (bands at 74 k-points) and 28 s (bands at 303 k-points) on 16 vCPUs (AMD EPYC).", "BoltzTraP2, band interpolation and Boltzmann transport (10 atoms, 7 bands, 337 irreducible k-points): 5 s on 4 vCPUs (AMD EPYC).", "BoltzTraP2, band interpolation and search for valleys (10 atoms, 7 bands, 337 irreducible k-points): 3 s on 4 vCPUs (AMD EPYC).", "Together these used 10 vCPU-minutes."]}}